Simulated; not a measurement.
{"formula": "TlCr3Se5", "space_group": "C2/m", "property": "Bader charges", "method": {"name": "r²SCAN, with Bader's analysis of the density", "program": "our DFT code", "known_error": "In our tests on over 100 crystals, our DFT code's and VASP's mean charges of an element differed by 0.01 e in the median, and by about 0.3 e at most, in perchlorates, where our DFT code's match a calculation with all the electrons."}, "notes": ["Sites are numbered by element in the order of the structure's list, and are given only where an element's atoms differ by 0.05 e or more.", "A Bader charge is not an oxidation state: in a salt it's usually smaller, and in an alloy it also counts how the atoms share the space.", "Our own script averages the atoms' charges, and gives any maximum of the density on a bond between two like atoms of a non-metal or metalloid to those atoms.", "The values leave out spin–orbit coupling.", "The remaining notes are on the crystal's structure and ground state.", "With spin–orbit coupling a gap in r²SCAN is usually too narrow, so it needn't be nearer the real one than the gap without.", "r²SCAN can choose the wrong magnetic order, or give one to a crystal that really has none."], "caution": "The crystal's structure or ground state is in some doubt; see the notes after the results.", "values": {"mean_charges_e": {"Tl": 0.63, "Cr": 1.26, "Se": -0.88}, "charges_of_unlike_sites_e": {"Se1": -0.94, "Se2": -0.86, "Se3": -0.81, "Se4": -0.88, "Se5": -0.9}, "mean_basin_volumes_Å3": {"Tl": 32.3, "Cr": 10.6, "Se": 27.4}}, "structure": {"cell": {"a": 20.288, "b": 3.691, "c": 12.793, "beta": 122.93}, "sites": [["Tl", "4i", 0.2396, 0, 0.3201], ["Cr", "2a", 0, 0, 0], ["Cr", "2c", 0, 0, 0.5], ["Cr", "4i", 0.3371, 0, 0.1124], ["Cr", "4i", 0.4862, 0, 0.73], ["Se", "4i", 0.0762, 0, 0.8948], ["Se", "4i", 0.0923, 0, 0.4193], ["Se", "4i", 0.2447, 0, 0.8818], ["Se", "4i", 0.4178, 0, 0.8451], ["Se", "4i", 0.4225, 0, 0.3498]], "relaxed_in": "r²SCAN", "starting_structure": "a calculated one from the Materials Project"}, "ground_state": {"method": "r²SCAN", "program": "our DFT code", "energy_above_hull_meV_per_atom": 0, "magnetic_order": "ferrimagnetic", "kind_of_order_is_decided_in_this_method": false}, "notes_on_the_results": {"notes": ["The remaining notes are on the crystal's structure and ground state.", "The magnetic order is undecided, since the lowest states are too close to rank with confidence.", "The gap depends on the order: in r²SCAN and on the same k-points, another state, with a net moment of 9.0 μB per formula unit, has a gap that is 0.39 eV narrower.", "The ground state's band edges weren't searched for again with spin–orbit coupling, so its gap with that may be too wide.", "Without a U, the gap in r²SCAN of a compound with moments on an open d shell can be several times too narrow."]}, "run_times": {"this_property": ["Our DFT code, r²SCAN single point with Bader charges (18 atoms, 120 k-points, spin-polarised): 64 s on 16 vCPUs (AMD EPYC)."]}}